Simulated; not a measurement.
{"formula": "MgTi2O5", "space_group": "Cmcm", "property": "Seebeck coefficient against doping and temperature", "of": {"carriers": "holes"}, "method": {"name": "Boltzmann equation at a constant relaxation time, on HSE06's bands with spin–orbit coupling, as our own script fitted them to its levels and r²SCAN's", "program": "The DFT code and BoltzTraP2 26.3.1", "known_error": "In our only tests with gaps over 1 eV in r²SCAN, on three oxides and TiCoSb, whose gaps reach 2.2 eV, it fell short of all 14 measured coefficients, typically by a third. Our checks add no k-points between the lines that a note describes, so a value can occasionally be off by several times what they show, above all where many bands cross near an edge, as in a supercell."}, "notes": ["Each mass is that of one parabolic band with as many holes and the same conductivity or Seebeck coefficient.", "The values without an axis are for grains of all orientations side by side.", "While one sign of carrier conducts, the coefficient depends on how the relaxation time changes with energy, and not on its length. The second set of values has scattering in proportion to the density of states, which in doped crystals missed measurements by more, nearly always falling short, and sometimes had the wrong sign.", "Doping only moves the Fermi level in the static crystal's bands, which is crude at 10²¹ per cm³. Phonon drag and polarons are left out, and whether the crystal can be so doped or so heated isn't calculated.", "The remaining notes are on the crystal's structure and ground state.", "In a wide-gap oxide of Ti, V, Nb, Ta, Mo or W, the gap in r²SCAN is typically 0 to 15% below the measured edge of absorption, by our tests."], "caution": "Some of these results are doubtful; see the notes after them.", "structure": {"cell": {"a": 3.728, "b": 9.724, "c": 10.015}, "sites": [["Mg", "4c", 0, 0.196, 0.25], ["Ti", "8f", 0, 0.1328, 0.5672], ["O", "4c", 0, 0.7833, 0.25], ["O", "8f", 0, 0.0465, 0.113], ["O", "8f", 0, 0.3137, 0.0623]], "relaxed_in": "r²SCAN", "starting_structure": "a calculated one from the Materials Project"}, "values": {"net_doping_per_cm3": [1e+18, 1e+19, 1e+20, 1e+21], "seebeck_coefficient_microvolt_per_K": {"300 K": [626, 429, 248, 137], "600 K": [784, 586, 391, 213], "900 K": [846, 648, 450, 258]}, "seebeck_coefficient_with_scattering_by_density_of_states_microvolt_per_K": {"300 K": [535, 338, 150, 4], "600 K": [664, 466, 270, 95], "900 K": [741, 542, 345, 160]}, "seebeck_coefficient_by_axis_microvolt_per_K": {"a": {"300 K": [711, 515, 338, 203], "600 K": [852, 654, 457, 263], "900 K": [890, 692, 494, 296]}, "b": {"300 K": [649, 453, 278, 171], "600 K": [816, 618, 422, 238], "900 K": [876, 678, 480, 286]}, "c": {"300 K": [611, 414, 230, 111], "600 K": [756, 558, 362, 185], "900 K": [817, 619, 421, 230]}}, "conductivity_over_relaxation_time_1e18_per_ohm_m_s": {"300 K": [0.02, 0.2, 1.9, 13], "600 K": [0.012, 0.12, 1.2, 10], "900 K": [0.0088, 0.088, 0.88, 8.2]}, "conductivity_over_relaxation_time_by_axis_1e18_per_ohm_m_s": {"a": {"300 K": [0.0066, 0.066, 0.68, 8.0], "600 K": [0.0077, 0.077, 0.77, 7.9], "900 K": [0.0075, 0.075, 0.75, 7.5]}, "b": {"300 K": [0.0058, 0.058, 0.56, 4.8], "600 K": [0.0044, 0.044, 0.44, 4.1], "900 K": [0.0038, 0.038, 0.38, 3.7]}, "c": {"300 K": [0.048, 0.48, 4.4, 27], "600 K": [0.023, 0.23, 2.2, 18], "900 K": [0.015, 0.15, 1.5, 13]}}, "fermi_level_below_the_valence_band_top_eV": {"300 K": [-0.12, -0.06, 0.01, 0.09], "600 K": [-0.33, -0.21, -0.09, 0.04], "900 K": [-0.57, -0.39, -0.21, -0.02]}, "conductivity_mass_in_electron_masses": {"300 K": [1.4, 1.4, 1.5, 2.1], "600 K": [2.4, 2.4, 2.4, 2.8], "900 K": [3.2, 3.2, 3.2, 3.4]}, "seebeck_mass_in_electron_masses": {"300 K": [2.8, 2.8, 3.1, 5.4], "600 K": [4.8, 4.8, 4.8, 5.4], "900 K": [5.1, 5.1, 5.1, 5.2]}, "highest_power_factor_over_relaxation_time_1e10_W_per_m_K2_s": {"300 K": 25, "600 K": 46, "900 K": 55}, "doping_at_that_power_factor_per_cm3": {"300 K": 1e+21, "600 K": 1e+21, "900 K": 1e+21}, "seebeck_coefficient_at_that_power_factor_microvolt_per_K": {"300 K": 137, "600 K": 213, "900 K": 258}, "gap_of_these_bands_eV": 4.48}, "ground_state": {"method": "r²SCAN", "program": "dft", "energy_above_hull_meV_per_atom": 0, "magnetic_order": "none"}, "notes_on_the_results": {"notes": ["The bands are r²SCAN's, corrected by a fit to HSE06's own levels at 41 k-points. Near the edges the fit misses a point that is left out of it by about 4 meV, on average.", "The bands have a gap of 4.48 eV, against a gap of 3.26 eV in r²SCAN with spin–orbit coupling.", "Within 0.3 eV of their top, the valence bands have maxima at Γ (one valley), at the zone-boundary point k = (0.5, 0.5, 0.5) (one valley, 0.11 eV lower), at a point near k = (0.4, 0.01, 0.5) (2 valleys, 0.11 eV lower), at the zone-boundary point k = (0.5, 0.5, 0.5) (2 valleys, 0.11 eV lower) and further off at other points. Here k is in the reciprocal axes of the conventional cell. Valleys with a barrier of under 15 meV between them count as one. Where two bands cross, the interpolation can make the crossing look like a valley.", "The sums count the calculated bands' states within 1.2 eV of the band edges, with BoltzTraP2's limit on the Fermi function's argument (fd._FD_XMAX) set to 60. For the second set, our script finds the mean squared velocity at each energy in bins of 0.005 meV, on up to eight randomly shifted k-meshes.", "BoltzTraP2 interpolated the bands from 822 k-points that symmetry leaves distinct, and misses further points near the edges by about 1 meV. The crystal's lattice planes lie up to 10.0 Å apart, so each k-point near a band edge was put on a line of 12 across the zone, at right angles to those planes. As a check, the sums were repeated with lines of half as many, and with a Fourier series that is smoother from one line to the next, each time with other random shifts. That changes the given tables of Seebeck coefficients and conductivities by 5% or less, with a coefficient's size taken as at least 86 μV/K and at most 500.", "The highest power factor is sought among the dopings of 10¹⁷ to 10²¹ per cm³ that give the coefficient the carriers' own sign, and leave the Fermi level within 0.5 eV of the gap. At 300, 600 and 900 K it is still rising at one of those limits."]}, "run_times": {"this_property": ["r²SCAN+SOC single point with band energies, 12 runs (16 atoms, 48 k-points): from 14 s (bands at 10 k-points) to 5.3 min (bands at 90 k-points) on 16 vCPUs, summing to 27 min.", "Gaussian-process model of a hybrid's correction to the bands, 3 runs: 2 to 3 s each on 4 vCPUs (AMD EPYC), summing to 8 s.", "HSE06+SOC single point with band energies, 2 runs (16 atoms, 24 k-points, light settings): 4.5 min (bands at 12 k-points) and 9.7 min (bands at 18 k-points) on 16 vCPUs (AMD EPYC).", "BoltzTraP2, band interpolation and Boltzmann transport, 3 runs (16 atoms, 18 bands): from 34 s to 43 s (both of those: 822 irreducible k-points) on 4 vCPUs (AMD EPYC), summing to 1.9 min.", "BoltzTraP2, band interpolation and search for valleys (16 atoms, 18 bands, 289 irreducible k-points): 4 s on 4 vCPUs (AMD EPYC).", "Together these used 11 vCPU-hours."]}}